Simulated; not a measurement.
{"formula": "In2O3", "space_group": "R-3c", "property": "point defect", "of": {"defect": "Zr on In's site"}, "method": {"name": "HSE06 supercell at one k-point, with the atoms held where r²SCAN left them after a search in PBEsol, and corrected for its size", "program": "VASP 6.6.1, with our DFT code for the band gap and the permittivities, and pydefect 0.10.1 for the correction", "known_error": "Twenty donors' levels were 0.13 eV from measured ones on average, but the eight deeper than 0.1 eV were 0.3 off and the worst 1.2."}, "notes": ["Charges from +1 to −1 were calculated, in a supercell of 60 atoms whose images lie 9.7 Å apart. There, at one mean-value k-point, away from Γ, VASP relaxed eight defect structures with PBEsol, and then, with r²SCAN, the best at each charge that the defect held. A relaxation stops, often at its first step in the second functional, once it is predicted to gain under 4 meV more in the first or 8 meV in the second, and that gain is counted. One that runs out of steps may have up to 50 meV left. The size correction (after Kumagai and Oba) uses a static permittivity of 11.1 to 14.0 by axis.", "Only the nearest neighbours are listed, so longer bonds may be left out.", "The remaining notes are on the crystal's structure and ground state.", "The measured crystal that matches it was made under high pressure, and may be only metastable at normal pressure.", "A real form can lie above another if it is made at high pressure or temperature. DFT can also misrank two forms, as r²SCAN puts rutile above anatase, and hcp Co above bcc.", "The gap of an oxide of Zn, Cd, In or tetravalent Sn in r²SCAN is often half the real one."], "caution": "Some of these results are doubtful; see the notes after them.", "structure": {"cell": {"a": 5.508, "c": 14.561}, "sites": [["In", "12c", 0, 0, 0.143], ["O", "18e", 0.2966, 0, 0.25]], "relaxed_in": "r²SCAN", "starting_structure": "a measured one from the Crystallography Open Database"}, "values": {"host_band_gap_eV": 2.74, "stable_charges": [1, 0], "transition_levels": [{"charges": "+1/0", "above_valence_band_eV": 2.72, "below_conduction_band_eV": 0.02, "kind": "shallow donor"}]}, "ground_state": {"method": "r²SCAN", "program": "our DFT code", "energy_above_hull_meV_per_atom": 21, "magnetic_order": "none"}, "notes_on_the_results": {"notes": ["VASP then ran HSE06 on two of the defect's structures and on the perfect cell, with the atoms held. Those are the states that were stable in r²SCAN or might become so, and the hybrid hasn't tested any other charge. The valence-band top is the perfect cell's highest level, moved by r²SCAN's step from its k-point to the true top, and the gap of 2.7 eV is HSE06's by our DFT code.", "As the Fermi level rises through the gap, the defect's charge goes from +1 to 0. (+1/0) is shallow: no deeper state of its electron was found, and a hydrogen-like model with a calculated band mass of 0.2 free-electron masses binds it by roughly 0.018 eV. No negative state was found to be stable in the gap.", "Counting from the valence-band top, the study from r²SCAN's energies, in the same gap, has (+1/0) shallow, about 0.018 eV from the conduction-band bottom by a hydrogen-like model.", "At a charge of +1, it has 6 O at 2.05 to 2.21 Å, where In had 6 O at 2.13 to 2.26 Å.", "In HSE06 some of the charge is in a band at a charge of 0, so that state is left out.", "Where Zr has a partly filled d or f shell, its levels are less sure, since its structures and spins are r²SCAN's, and a hybrid too can misplace such a shell. At a charge of −1 the extra electrons spread widely from each of the search's usual starting structures that settled in PBEsol, whose conduction band lies too low. So four distorted starting structures were relaxed again at a k-point where that band lies 1.04 eV higher. None gave a settled structure with those electrons localised in the gap. A DX centre isn't ruled out.", "These further numbers aren't settled. A state at a charge of 0 isn't counted, since some of the charge is in a band. If it is counted, then by HSE06's own states, at +1 and 0, (+1/0) lies 1.14 eV inside the conduction band. The energy of so spread an electron depends on the cell. At its one k-point, the perfect crystal's lowest empty level lies 1.41 eV above the conduction-band bottom, and the electron gains up to 0.17 eV by exchange with itself.", "A shallow level's depth isn't the hybrid's own, since the model takes its mass and permittivity from the study in r²SCAN. HSE06 often makes so wide a gap too narrow, by a few tenths of an eV or, in the widest, by over 2 eV, so levels may lie further from one edge or both than is given, and one just inside the true gap may be missed.", "The remaining notes are on the crystal's structure and ground state.", "The crystal lies 21 meV per atom above another structure of this formula, a measured one (COD 2310009) in space group Ia-3."]}, "run_times": {"this_property": ["Our DFT code, r²SCAN single point (10 atoms, 4×4×4 k-mesh): 6 s on 4 vCPUs (Intel Xeon Platinum 8488C).", "Our DFT code, HSE06 single point with band energies, 2 runs (10 atoms, 4×4×4 k-mesh, bands at 1 k-point): 9 to 13 s each on 16 vCPUs (AMD EPYC).", "Our DFT code, r²SCAN single point with band energies (10 atoms, 196 k-points, bands at 4 k-points): 11 s on 4 vCPUs (Intel Xeon).", "Our DFT code, r²SCAN DFPT Γ-point phonons, permittivity and Born charges with their ground state (10 atoms, 5×5×5 k-mesh, further k-points of its own for the field's response): 52 s on 4 vCPUs (Intel Xeon 6975P-C).", "pydefect, finite-size charge corrections, 8 runs: 2 to 3 s each on 4 vCPUs, summing to 18 s.", "Its runs, timed or not, include those on the perfect crystal, and the semilocal search for the defect's structures."]}}